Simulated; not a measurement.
{"material": "amorphous Si₇₆Zr₂₄ oxynitride with 68% N", "family": "silicate glasses and oxynitrides", "design": {"base": "Si", "second": "Zr", "second_percent": 24, "third": null, "third_percent": 0, "fourth": null, "fourth_percent": 0, "nitrogen": 68}, "nominal_atomic_percent": {"N": 40.72, "O": 19.16, "Si": 30.49, "Zr": 9.63}, "method": "One cell of this glass, which learned potentials quenched from the melt and DFT then relaxed. One cell's values scatter about the glass's. Springs kept the hot anions from pairing. So fast a quench leaves more disorder than a real glass has, and the composition may really crystallise or unmix. VASP then calculated the cells in r²SCAN+rVV10 at one k-point, without spin. A cell counts as relaxed if no force is over 0.15 eV/Å. A learned potential proposes how the ions follow a strain or a field, and directions in which it slides are pinned. That can leave one cell's modulus a fifth too high. The moduli are Voigt's averages, an upper bound. Neighbours are counted within 1.32 times the cation's usual distance to its three nearest anions, and their means are over the cations. The mean bond length averages each kind of bond's median. The formation energy is from the elements' crystals and molecules, whose runs had their own cutoff and k-meshes, with no correction. The electrons' responses are plain r²SCAN's. The spectrum is of independent electrons on a finer mesh, with the empty bands raised by HSE06's shift. Tauc's line is fitted where α is 30,000 to 200,000 per cm, and no gap is given where it ends well below the cells' lowest transitions. The index is at 633 nm, from ε∞ in a finite field, with that spectrum's dispersion.", "check_against_measurements": {"summary": "Against measurements on dense films and bulk glasses of oxides and oxynitrides, this method's mean error, and its root-mean-square error in a change, were: density 1% low and 5% (45 cases); Young's modulus 18% low and 21% (29 cases); index 1% high and 3% (34 cases); dielectric constant κ 3% low and 37% (76 cases); Tauc gap 13% low and 23% (31 cases, and 1 with no value). Over amorphous materials of all sorts, they were 1% high and 2% for 50 bond lengths, and 1% high and 13% for 53 coordination numbers. No formation energy or thermal conductivity was compared.", "properties": {"density": {"bar": "met", "least_change_taken_as_resolved": "12%"}, "Young's modulus": {"bar": "missed, with an error in a change of 21% (23% among films), against a bar of 11% and 64% for predicting no change", "least_change_taken_as_resolved": "26%"}, "refractive index": {"bar": "missed, with an error in a change of 4.1% among films, against a bar of 3.5% and 19% for predicting no change", "least_change_taken_as_resolved": "7%"}, "dielectric constant κ": {"bar": "missed, with an error in a change of 37% (45% among films), against a bar of 15% and 90% for predicting no change", "least_change_taken_as_resolved": "45%"}, "Tauc gap": {"bar": "missed, with an error in a change of 23%, against a bar of 9% and 39% for predicting no change", "least_change_taken_as_resolved": "26%"}, "mean bond length": {"bar": "missed, with an error in a change of 2.7% among films, against a bar of 2% and 22% for predicting no change", "least_change_taken_as_resolved": "4%"}, "mean coordination number": {"bar": "missed, with an error in a change of 13% (15% among films), against a bar of 10% and 69% for predicting no change", "least_change_taken_as_resolved": "17%"}}}, "atoms_in_the_cell": {"N": 40, "O": 20, "Si": 31, "Zr": 9}, "density_g_per_cm3": 3.477, "youngs_modulus_gpa": 135.941, "mean_coordination": 4.275, "mean_bond_length_angstrom": 1.834, "formation_energy_ev_per_atom": -1.779, "static_dielectric_constant": 10.586, "refractive_index": 2.051, "tauc_gap_ev": 3.575, "bulk_modulus_gpa": 101.366, "shear_modulus_gpa": 53.248, "electronic_dielectric_constant": 4.051, "hse06_gap_between_levels_at_gamma_ev": 3.96, "failures": [], "structure_from_the_learned_potential": {"cubic_cell_side_angstrom": 10.721, "positions_angstrom": {"N": [[10.569, 7.54, 0.759], [8.233, 3.333, 7.115], [2.505, 6.763, 6.904], [4.009, 3.968, 2.562], [2.798, 9.51, 7.605], [2.343, 1.384, 8.146], [7.763, 8.694, 9.247], [7.905, 7.483, 4.613], [10.227, 3.032, 3.693], [8.302, 6.433, 10.66], [1.626, 9.094, 0.137], [3.532, 0.132, 0.067], [0.334, 5.608, 4.659], [6.167, 5.589, 3.538], [4.114, 5.449, 9.241], [5.891, 5.173, 0.761], [5.946, 2.872, 5.423], [9.234, 6.149, 2.681], [7.346, 4.234, 9.331], [5.076, 7.78, 10.323], [9.496, 9.849, 4.419], [6.473, 9.348, 3.778], [1.144, 10.162, 2.33], [1.254, 7.443, 2.805], [1.274, 1.142, 10.683], [1.247, 4.68, 2.241], [10.129, 8.162, 8.964], [6.223, 2.847, 2.546], [9.993, 2.353, 9.267], [2.053, 7.15, 9.465], [9.29, 10.696, 10.564], [3.24, 6.279, 3.807], [4.071, 4.646, 5.507], [8.365, 4.47, 4.729], [2.203, 4.314, 8.029], [3.649, 2.761, 10.226], [4.636, 0.673, 2.75], [6.891, 9.401, 6.432], [8.503, 8.704, 1.933], [2.085, 8.887, 4.966]], "O": [[6.598, 9.905, 0.558], [8.237, 3.954, 1.177], [2.599, 0.872, 5.487], [8.169, 1.745, 4.817], [7.118, 0.882, 7.658], [3.438, 6.148, 1.098], [4.739, 3.176, 7.819], [10.687, 1.067, 6.004], [9.545, 10.57, 7.873], [1.843, 1.959, 3.089], [5.185, 7.339, 5.376], [6.59, 1.729, 10.446], [0.234, 3.79, 6.251], [8.481, 6.21, 7.896], [6.292, 5.158, 6.922], [8.136, 0.652, 2.145], [3.874, 8.766, 2.957], [4.706, 0.432, 6.772], [5.406, 9.843, 8.855], [10.312, 2.288, 1.38]], "Si": [[7.643, 4.804, 7.793], [7.609, 3.095, 5.551], [2.717, 1.415, 9.815], [7.48, 4.915, 0.12], [5.059, 9.858, 3.09], [6.504, 8.311, 5.218], [1.956, 10.625, 0.876], [7.898, 5.929, 3.907], [8.299, 8.918, 3.637], [3.094, 0.393, 6.975], [2.644, 5.969, 8.465], [4.775, 5.947, 4.563], [0.266, 6.001, 3.019], [2.64, 7.896, 3.693], [9.031, 7.165, 1.314], [10.105, 4.217, 4.878], [9.224, 9.652, 9.13], [6.017, 10.447, 7.403], [2.898, 5.239, 2.343], [6.258, 8.94, 9.98], [5.245, 3.956, 6.502], [3.691, 3.815, 8.897], [5.666, 4.447, 2.307], [0.679, 7.862, 10.031], [4.671, 6.142, 10.718], [2.409, 8.361, 6.492], [0.714, 3.003, 2.536], [8.159, 10.186, 1.088], [8.654, 7.22, 9.154], [0.838, 8.594, 1.677], [10.358, 1.459, 10.647]], "Zr": [[4.546, 2.394, 3.902], [7.896, 2.252, 8.977], [8.408, 2.555, 2.635], [8.725, 0.122, 5.999], [3.384, 8.91, 9.61], [0.489, 2.297, 7.605], [0.981, 0.228, 4.357], [2.007, 5.074, 5.873], [5.064, 1.78, 0.84]]}}, "structure_relaxed_by_dft": {"cubic_cell_side_angstrom": 10.71, "positions_angstrom": {"N": [[10.562, 7.504, 0.752], [8.211, 3.337, 7.091], [2.464, 6.755, 6.896], [3.989, 3.964, 2.575], [2.809, 9.509, 7.59], [2.365, 1.378, 8.151], [7.76, 8.697, 9.247], [7.889, 7.465, 4.607], [10.224, 3.022, 3.696], [8.283, 6.429, 10.638], [1.601, 9.093, 0.133], [3.538, 0.113, 0.074], [0.321, 5.592, 4.636], [6.14, 5.577, 3.54], [4.11, 5.442, 9.237], [5.877, 5.173, 0.762], [5.909, 2.858, 5.398], [9.205, 6.14, 2.672], [7.329, 4.232, 9.311], [5.065, 7.783, 10.313], [9.491, 9.842, 4.425], [6.46, 9.32, 3.773], [1.146, 10.147, 2.333], [1.226, 7.444, 2.815], [1.295, 1.161, 10.693], [1.236, 4.674, 2.222], [10.12, 8.146, 8.941], [6.193, 2.83, 2.52], [10.0, 2.362, 9.263], [2.072, 7.152, 9.458], [9.301, 10.681, 10.566], [3.208, 6.269, 3.813], [4.045, 4.654, 5.516], [8.339, 4.443, 4.697], [2.191, 4.295, 8.036], [3.684, 2.752, 10.231], [4.614, 0.66, 2.742], [6.897, 9.375, 6.429], [8.51, 8.701, 1.933], [2.094, 8.901, 4.958]], "O": [[6.593, 9.91, 0.563], [8.224, 3.941, 1.166], [2.641, 0.925, 5.476], [8.156, 1.736, 4.807], [7.146, 0.872, 7.642], [3.425, 6.147, 1.104], [4.727, 3.161, 7.81], [0.009, 1.07, 6.006], [9.577, 10.56, 7.877], [1.852, 1.97, 3.108], [5.158, 7.335, 5.372], [6.635, 1.715, 10.429], [0.232, 3.789, 6.244], [8.458, 6.212, 7.871], [6.269, 5.148, 6.899], [8.11, 0.663, 2.152], [3.864, 8.731, 2.933], [4.728, 0.432, 6.749], [5.405, 9.846, 8.844], [10.299, 2.279, 1.392]], "Si": [[7.621, 4.803, 7.774], [7.571, 3.08, 5.537], [2.742, 1.411, 9.822], [7.463, 4.909, 0.114], [5.051, 9.833, 3.081], [6.491, 8.294, 5.221], [1.959, 10.61, 0.881], [7.876, 5.918, 3.899], [8.296, 8.905, 3.641], [3.12, 0.41, 6.969], [2.635, 5.953, 8.456], [4.754, 5.941, 4.56], [0.247, 5.992, 2.994], [2.621, 7.894, 3.684], [9.017, 7.157, 1.304], [10.081, 4.204, 4.878], [9.229, 9.645, 9.13], [6.033, 10.432, 7.388], [2.883, 5.232, 2.344], [6.254, 8.941, 9.977], [5.22, 3.939, 6.488], [3.695, 3.806, 8.901], [5.642, 4.437, 2.306], [0.678, 7.847, 10.014], [4.659, 6.145, 0.002], [2.406, 8.359, 6.483], [0.711, 3.0, 2.533], [8.158, 10.181, 1.095], [8.64, 7.217, 9.133], [0.82, 8.585, 1.673], [10.362, 1.461, 10.64]], "Zr": [[4.479, 2.359, 3.909], [7.904, 2.26, 8.957], [8.388, 2.56, 2.642], [8.754, 0.138, 6.004], [3.381, 8.911, 9.599], [0.53, 2.329, 7.627], [1.008, 0.247, 4.351], [1.992, 5.076, 5.836], [5.101, 1.765, 0.845]]}}, "run_times": ["melt and quench on the learned potential PET-MAD-S 1.6 (with VASP's single points, to correct its pressure), 6 runs (100 to 102 atoms): 6,027 to 6,650 s each on 4 vCPUs (AMD EPYC).", "r²SCAN+rVV10 relaxation in VASP, 6 runs (100 to 102 atoms): 252 to 966 s each on 16 vCPUs (AMD EPYC).", "r²SCAN response to a field in VASP, 4 runs (100 to 102 atoms): 755 to 1,667 s each on 16 vCPUs (AMD EPYC, Intel Xeon).", "r²SCAN+rVV10 force constants in VASP, 4 runs (100 to 102 atoms): 371 to 671 s each on 16 vCPUs (AMD EPYC).", "r²SCAN+rVV10 elastic constants in VASP, 6 runs (100 to 102 atoms): 619 to 1,012 s each on 16 vCPUs (AMD EPYC).", "HSE06 levels in VASP, 4 runs (100 to 102 atoms): 94 to 198 s each on 16 vCPUs (AMD EPYC, Intel Xeon).", "r²SCAN optical spectrum in VASP, 4 runs (100 to 102 atoms): 404 to 729 s each on 16 vCPUs (AMD EPYC)."]}